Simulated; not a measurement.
{"formula": "Hg(NO3)I", "space_group": "Pnma", "property": "lattice thermal conductivity", "of": {"temperature_K": 300}, "method": {"name": "the phonons' Boltzmann equation by relaxation times, with three-phonon and isotope scattering, and wave-like tunnelling between branches, on forces from r²SCAN+rVV10", "program": "The DFT code and phono3py 4.13, with our own scripts for the force constants", "known_error": "In our tests near 300 K, some in PBEsol, crystals that were too anharmonic for this method or had imaginary modes came out at 0.3 to 4 times the measured value."}, "notes": ["The crystal is taken as perfectly ordered, and any mixing of its elements on one kind of site, as in a solid solution, would usually lower the conductivity, and greatly if their masses differ widely.", "Wavevectors q are in the reciprocal axes of the conventional cell.", "The values leave out spin–orbit coupling.", "The remaining notes are on the crystal's structure and ground state.", "The gap in r²SCAN+rVV10 is typically 20 to 30% too narrow, by our tests."], "caution": "Some of these results are doubtful; see the notes after them.", "values": {"conductivity_W_per_m_K": null}, "structure": {"cell": {"a": 7.268, "b": 5.248, "c": 12.547}, "sites": [["Hg", "4c", 0.0949, 0.25, 0.2351], ["N", "4c", 0.071, 0.25, 0.845], ["I", "4c", 0.3727, 0.25, 0.0932], ["O", "4c", 0.4376, 0.25, 0.72], ["O", "8d", 0.1354, 0.0423, 0.8765]], "relaxed_in": "r²SCAN+rVV10", "starting_structure": "a calculated one from the Materials Project"}, "ground_state": {"method": "r²SCAN+rVV10", "program": "dft", "energy_above_hull_meV_per_atom": 0, "magnetic_order": "none"}, "notes_on_the_results": {"notes": ["The conductivity isn't settled, since the fitted force constants give imaginary phonons, among them one of 5i cm⁻¹ at q = (1/7, 1/3, 0) (in the Brillouin zone of Pnma), with 68% of its kinetic energy on I and 20% on Hg, which may be the fit's error or a real instability.", "With the imaginary modes simply left out, phono3py gives 0.37 W/(m K) at 300 K, as a mean over directions, with principal values from 0.29 to 0.41. That is by relaxation times and tunnelling, and without four-phonon scattering. It may be far off, and counts as no value. In our test in DFT, five real crystals with modes of up to 110i cm⁻¹ came out at 0.3 to 1.9 times their measured conductivities.", "Its harmonic spectrum, by frozen waves, leaves it unsettled whether any mode is imaginary. The lowest came out at 4i cm⁻¹ at q = (0, 2/5, 0)."]}, "run_times": {"this_property": ["Drawing of randomly displaced supercells: 3 s on 4 vCPUs (AMD EPYC).", "r²SCAN+rVV10 single point, 62 runs: from 8 s (72 atoms, 2 k-points) to 46 s (120 atoms, 6 k-points) on 16 vCPUs (AMD EPYC), summing to 17 min.", "r²SCAN DFPT permittivity and Born charges with their ground state (24 atoms, 36 k-points, further k-points of its own for the field's response): 35 s on 16 vCPUs (AMD EPYC).", "phono3py, harmonic phonons, after a fit of force constants to given forces (24 atoms, 315 q-points): 84 s on 16 vCPUs (AMD EPYC).", "phono3py, phonon Boltzmann transport by relaxation times with three-phonon scattering, after a fit of force constants to given forces (24 atoms, 315 q-points): 3.3 min on 16 vCPUs (AMD EPYC).", "Together these used 6.1 vCPU-hours."]}}